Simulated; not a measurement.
{"material": "amorphous SiO₂/largely crystalline HfO₂ with an oxide layer of 75% Ga and 25% Nb", "family": "dipole layers between amorphous silica and largely crystalline hafnia", "design": {"dopant": "Nb", "codopant": "Ga", "share": 75}, "added_cations_1e14_per_cm2": {"Ga": 5.44, "Nb": 1.81}, "method": "Learned potentials made this structure. NEP89 quenched the two films, and PET-MAD relaxed them, and then, with every mass set to 25 u, melted the middle of the stack at 5000 K, held it at 3200 K for 4.5 ps, cooled it to 1400 K in 9 ps and then to 100 K, and relaxed it. r²SCAN at 500 eV (PAW, Γ point, dipole correction) then relaxed it for up to 12 steps, towards 0.12 eV/Å. Atoms tagged 0 stayed where the potentials put them, and those tagged 2 moved as one body. The undoped stacks' and crystalline oxides' values were calculated beforehand in the DFT code, with the same PAW files. A threshold shift is the vacuum step of a blank, which is the same stack with a layer of HfO₂, less this stack's.", "check_against_measurements": "This method missed its check: for six elements, differences between mean shifts were 0.32 V off, where 0.25 was allowed and predicting no change gives 0.44. That supports a large change's direction, and not its size. The other quantities are unchecked. No measured shift was compared for Ga. No measured shift was compared for Nb.", "limits": "There is no silicon channel, gate metal or fixed charge, and the layer was put at the interface by hand. The potentials have no explicit long-range electrostatics. PET-MAD's energies favour large dipoles more than r²SCAN's do, so it probably exaggerates differences between layers. The slab's free faces can set its gap. The melt's height is fixed by an assumed volume for each oxide, which the added thickness mostly repeats.", "note": "This is one small glass. Its step scatters from glass to glass by 0.6 to 1.2 V, depending on the layer, so only the mean of many is a prediction. A state's shares are as the DFT code divides it among the atoms, and another division would give other shares.", "zero_of_the_shifts": "The blank only adds HfO₂ to HfO₂, which should shift nothing, yet its vacuum step lies 0.26 ± 0.05 V from that of the stack with no layer, for an unknown cause. So the zero of these shifts is unsure by about that much, and those from the blank were mostly more negative than the measured ones.", "threshold_shift_of_all_cells_V": {"mean": 0.107, "standard_error": 0.062, "cells": 126, "mean_from_the_stack_with_no_layer": 0.369}, "r2SCAN": {"vacuum_step_hafnia_less_silica_eV": -1.994, "slab_gap_eV": 3.246, "highest_filled_state_shares": {"Si": 0.02, "O": 0.95, "Hf": 0.02, "Ga": 0.01, "Nb": 0.0}, "lowest_empty_state_shares": {"Si": 0.0, "O": 0.31, "Hf": 0.06, "Ga": 0.01, "Nb": 0.62}, "threshold_shift_V": 0.602, "largest_force_left_eV_per_angstrom": 0.068, "dopants": {"Ga": {"effective_coordination_number": 4.14, "oxygen_bond_angstrom": 1.857, "share_of_its_oxygens_on_Si": 0.57, "share_of_its_oxygens_on_Hf": 0.52}, "Nb": {"effective_coordination_number": 4.21, "oxygen_bond_angstrom": 1.91, "share_of_its_oxygens_on_Si": 0.11, "share_of_its_oxygens_on_Hf": 0.78}}, "Si_O_Si_bridges": 38, "oxygens_on_one_Si": 20, "O_O_bonds": 0}, "structure_from_the_learned_potentials": {"cell_angstrom": [10.5, 10.5, 29.0], "elements": "Si O O O O O O O O O Si Si O Si O O O O O Si O O Si Si Si O O Si O O O O O Si Si Si Si O O O Si O Si O O Si O Si O O O O O O O Si Si O O Si O Si Si O O Si O O O O O Si Hf Hf O Hf Hf O O O Hf O Hf O O O O O O O O O O O Hf Hf O O O O O O O O O O O Hf O O O Hf O Hf Hf O Hf O O Hf O Hf Hf O O Hf O O Hf O O Hf Hf O Hf O O O Hf O Hf O O Hf Ga O O O O O O O O O Nb Ga Nb O O Ga Ga O O Ga Ga O", "tags": "0100100000001111101000011001101000111101010101101010101100100110000111101112121222122222222111221122211212211212121112121222111221112121111212211111111111111111111111", "positions_angstrom": [[1.001, 0.464, 6.325], [0.807, 9.418, 10.154], [0.733, 9.462, 5.698], [10.414, 1.648, 5.984], [4.117, 0.115, 13.182], [9.079, 9.995, 8.662], [3.467, 5.588, 7.537], [7.79, 6.24, 5.337], [2.524, 7.428, 5.712], [0.857, 7.606, 7.65], [3.625, 1.691, 6.789], [9.263, 5.832, 5.92], [9.034, 2.27, 12.807], [4.3, 9.622, 11.867], [7.167, 3.872, 17.304], [5.454, 4.588, 10.936], [8.14, 6.285, 11.553], [1.061, 4.887, 7.887], [8.85, 5.038, 15.609], [0.24, 6.236, 8.28], [2.949, 3.075, 7.275], [9.174, 3.035, 8.017], [0.988, 7.881, 6.047], [5.018, 8.251, 16.549], [9.964, 6.047, 14.988], [4.939, 6.402, 5.389], [7.831, 2.153, 5.959], [8.686, 1.647, 11.321], [10.342, 6.372, 9.841], [4.55, 7.909, 7.469], [4.926, 2.27, 9.847], [6.599, 3.22, 8.017], [0.977, 0.293, 7.931], [2.572, 4.368, 8.15], [8.518, 3.714, 16.456], [10.492, 10.496, 9.257], [9.227, 5.488, 10.644], [7.67, 9.105, 10.592], [10.41, 6.859, 5.327], [5.716, 8.904, 12.27], [3.802, 6.824, 6.504], [7.787, 2.5, 10.305], [9.294, 2.764, 6.393], [8.041, 4.92, 9.543], [5.089, 1.95, 6.121], [7.22, 9.538, 12.101], [3.046, 4.133, 9.677], [7.906, 3.385, 8.994], [9.956, 4.173, 11.174], [3.947, 0.714, 8.022], [7.473, 0.676, 11.973], [9.305, 6.053, 7.544], [9.92, 1.066, 10.428], [6.349, 5.993, 7.499], [10.094, 9.962, 16.017], [4.286, 3.557, 10.617], [7.565, 9.588, 8.993], [6.233, 4.165, 5.562], [8.483, 8.904, 17.803], [6.339, 5.727, 5.892], [6.504, 0.295, 8.767], [4.998, 0.787, 9.255], [1.446, 9.714, 11.617], [2.498, 0.951, 5.877], [7.126, 8.416, 7.974], [6.422, 2.822, 6.43], [9.533, 4.225, 5.667], [6.382, 7.917, 15.804], [5.689, 7.17, 9.772], [10.412, 5.472, 13.586], [4.541, 10.291, 10.437], [5.906, 7.376, 8.204], [1.799, 2.625, 19.535], [8.892, 2.633, 19.493], [3.686, 3.086, 12.02], [8.832, 7.008, 23.244], [7.099, 0.071, 18.278], [1.829, 8.262, 21.66], [7.291, 0.165, 15.985], [1.832, 0.287, 21.854], [3.581, 9.674, 22.143], [5.331, 8.262, 21.662], [5.473, 7.719, 19.718], [0.084, 5.858, 23.668], [3.581, 3.051, 23.615], [8.832, 5.535, 21.858], [0.081, 8.298, 23.616], [5.33, 3.011, 21.658], [7.077, 3.05, 23.614], [7.081, 8.3, 23.619], [3.583, 0.611, 23.668], [8.859, 1.051, 18.066], [3.568, 1.599, 19.735], [7.103, 1.574, 19.711], [3.582, 4.423, 22.143], [0.081, 9.672, 22.146], [4.613, 3.747, 17.886], [6.108, 1.946, 14.128], [0.082, 3.049, 23.613], [7.08, 0.61, 23.673], [1.832, 3.012, 21.658], [7.081, 9.36, 19.975], [0.039, 4.114, 19.992], [3.582, 5.86, 23.671], [1.86, 8.984, 17.782], [8.83, 8.262, 21.662], [5.333, 0.286, 21.854], [8.18, 8.82, 15.682], [3.626, 4.179, 20.079], [5.33, 5.537, 21.855], [7.098, 4.059, 19.951], [7.081, 9.673, 22.148], [1.839, 1.077, 17.954], [1.833, 7.007, 23.242], [5.34, 2.653, 19.454], [2.026, 6.434, 18.118], [2.594, 1.857, 13.051], [8.83, 0.286, 21.859], [2.036, 8.466, 14.871], [5.332, 1.758, 23.242], [0.16, 6.83, 19.729], [8.831, 1.758, 23.243], [5.331, 7.008, 23.244], [7.08, 5.861, 23.668], [3.49, 9.409, 19.937], [3.562, 0.051, 18.28], [9.644, 3.582, 17.676], [0.082, 0.61, 23.669], [1.832, 1.759, 23.242], [8.805, 6.148, 18.216], [0.056, 9.356, 19.78], [0.104, 0.013, 18.072], [7.08, 4.424, 22.143], [0.105, 1.54, 19.715], [0.082, 4.423, 22.143], [3.882, 7.095, 16.521], [2.012, 0.617, 14.7], [1.914, 0.773, 11.607], [8.837, 7.825, 19.531], [1.834, 5.537, 21.852], [0.224, 5.318, 18.284], [3.577, 8.301, 23.614], [8.83, 3.012, 21.66], [1.884, 7.935, 19.586], [10.278, 3.794, 12.918], [0.367, 9.497, 12.8], [0.613, 6.185, 16.194], [5.477, 6.094, 18.361], [9.371, 7.528, 14.85], [1.936, 4.031, 18.122], [8.586, 2.464, 15.436], [5.312, 1.037, 18.049], [5.4, 8.868, 18.051], [7.845, 9.554, 13.655], [7.632, 1.234, 14.319], [2.033, 7.475, 16.431], [3.669, 5.234, 18.478], [3.631, 6.811, 19.877], [1.182, 2.977, 13.597], [0.666, 9.758, 14.567], [7.161, 5.304, 18.546], [4.267, 9.695, 16.179], [7.185, 6.784, 20.023], [3.319, 9.845, 14.667], [6.589, 5.9, 10.649], [2.863, 8.84, 11.823]]}, "structure_after_r2SCAN": {"cell_angstrom": [10.5, 10.5, 29.0], "elements": "Si O O O O O O O O O Si Si O Si O O O O O Si O O Si Si Si O O Si O O O O O Si Si Si Si O O O Si O Si O O Si O Si O O O O O O O Si Si O O Si O Si Si O O Si O O O O O Si Hf Hf O Hf Hf O O O Hf O Hf O O O O O O O O O O O Hf Hf O O O O O O O O O O O Hf O O O Hf O Hf Hf O Hf O O Hf O Hf Hf O O Hf O O Hf O O Hf Hf O Hf O O O Hf O Hf O O Hf Ga O O O O O O O O O Nb Ga Nb O O Ga Ga O O Ga Ga O", "tags": "0100100000001111101000011001101000111101010101101010101100100110000111101112121222122222222111221122211212211212121112121222111221112121111212211111111111111111111111", "positions_angstrom": [[1.001, 0.464, 6.325], [0.829, 9.312, 10.064], [0.733, 9.462, 5.698], [10.414, 1.648, 5.984], [4.262, -0.015, 13.015], [9.079, 9.995, 8.662], [3.467, 5.588, 7.537], [7.79, 6.24, 5.337], [2.524, 7.428, 5.712], [0.857, 7.606, 7.65], [3.625, 1.691, 6.789], [9.263, 5.832, 5.92], [9.032, 2.196, 12.716], [4.408, 9.448, 11.739], [7.685, 3.473, 17.238], [5.458, 4.549, 10.934], [8.16, 6.232, 11.578], [1.061, 4.887, 7.887], [9.231, 4.727, 15.42], [0.24, 6.236, 8.28], [2.949, 3.075, 7.275], [9.174, 3.035, 8.017], [0.988, 7.881, 6.047], [5.392, 7.974, 16.304], [10.334, 5.778, 14.821], [4.939, 6.402, 5.389], [7.831, 2.153, 5.959], [8.682, 1.56, 11.258], [10.341, 6.359, 9.845], [4.55, 7.909, 7.469], [4.904, 2.205, 9.917], [6.599, 3.22, 8.017], [0.977, 0.293, 7.931], [2.572, 4.368, 8.15], [8.978, 3.388, 16.284], [10.512, 10.444, 9.237], [9.238, 5.455, 10.641], [7.738, 9.005, 10.533], [10.41, 6.859, 5.327], [5.812, 8.73, 12.209], [3.802, 6.824, 6.504], [7.782, 2.424, 10.26], [9.294, 2.764, 6.393], [8.025, 4.91, 9.552], [5.089, 1.95, 6.121], [7.311, 9.377, 12.044], [3.05, 4.109, 9.676], [7.906, 3.385, 8.994], [9.952, 4.096, 11.08], [3.947, 0.714, 8.022], [7.518, 0.538, 11.951], [9.305, 6.053, 7.544], [9.967, 0.998, 10.431], [6.349, 5.993, 7.499], [10.437, 9.647, 15.905], [4.27, 3.529, 10.636], [7.565, 9.588, 8.993], [6.233, 4.165, 5.562], [8.806, 8.53, 17.601], [6.339, 5.727, 5.892], [6.504, 0.295, 8.767], [5.001, 0.761, 9.244], [1.572, 9.548, 11.485], [2.498, 0.951, 5.877], [7.126, 8.416, 7.974], [6.422, 2.822, 6.43], [9.533, 4.225, 5.667], [6.763, 7.609, 15.593], [5.696, 7.143, 9.774], [10.802, 5.243, 13.411], [4.631, 10.142, 10.334], [5.906, 7.376, 8.204], [2.239, 2.289, 19.312], [9.321, 2.317, 19.254], [3.657, 3.079, 12.05], [9.272, 6.644, 23.022], [7.529, -0.242, 18.076], [2.269, 7.898, 21.438], [7.641, -0.134, 15.874], [2.272, -0.077, 21.633], [4.021, 9.31, 21.922], [5.771, 7.898, 21.44], [5.902, 7.4, 19.486], [0.524, 5.494, 23.446], [4.021, 2.687, 23.393], [9.272, 5.171, 21.636], [0.521, 7.934, 23.395], [5.77, 2.648, 21.437], [7.517, 2.686, 23.392], [7.521, 7.936, 23.398], [4.023, 0.247, 23.446], [9.294, 0.719, 17.883], [4.01, 1.267, 19.526], [7.543, 1.252, 19.517], [4.022, 4.059, 21.922], [0.521, 9.309, 21.924], [5.073, 3.431, 17.66], [6.324, 1.746, 14.252], [0.522, 2.686, 23.391], [7.52, 0.247, 23.451], [2.272, 2.649, 21.437], [7.482, 9.012, 19.765], [0.486, 3.773, 19.769], [4.022, 5.496, 23.449], [2.285, 8.672, 17.572], [9.27, 7.898, 21.44], [5.773, -0.077, 21.632], [8.525, 8.54, 15.497], [4.094, 3.84, 19.855], [5.77, 5.173, 21.633], [7.508, 3.741, 19.77], [7.521, 9.309, 21.926], [2.286, 0.77, 17.751], [2.273, 6.643, 23.02], [5.792, 2.327, 19.242], [2.479, 6.118, 17.888], [2.684, 1.665, 12.968], [9.27, -0.078, 21.637], [2.372, 8.224, 14.681], [5.772, 1.394, 23.02], [0.61, 6.498, 19.508], [9.271, 1.394, 23.022], [5.771, 6.644, 23.022], [7.52, 5.497, 23.446], [3.932, 9.061, 19.728], [4.013, -0.264, 18.084], [10.168, 3.244, 17.425], [0.522, 0.246, 23.447], [2.272, 1.396, 23.02], [9.249, 5.791, 18.03], [0.482, 9.013, 19.562], [0.555, -0.288, 17.884], [7.52, 4.06, 21.922], [0.538, 1.216, 19.499], [0.522, 4.06, 21.921], [4.27, 6.817, 16.242], [2.259, 0.381, 14.627], [2.064, 0.599, 11.479], [9.266, 7.482, 19.314], [2.274, 5.174, 21.63], [0.683, 4.994, 18.069], [4.017, 7.937, 23.392], [9.27, 2.648, 21.438], [2.328, 7.598, 19.363], [10.402, 3.596, 12.762], [0.536, 9.303, 12.698], [0.997, 5.897, 16.007], [5.914, 5.795, 18.102], [9.742, 7.257, 14.69], [2.398, 3.714, 17.915], [8.962, 2.131, 15.291], [5.748, 0.728, 17.854], [5.748, 8.561, 17.823], [8.046, 9.319, 13.517], [7.847, 1.014, 14.22], [2.43, 7.178, 16.206], [4.12, 4.901, 18.257], [4.073, 6.457, 19.658], [1.127, 2.573, 13.51], [0.963, 9.48, 14.434], [7.586, 4.992, 18.371], [4.663, 9.434, 15.944], [7.607, 6.445, 19.805], [3.6, 9.648, 14.526], [6.59, 5.871, 10.66], [2.979, 8.659, 11.674]]}, "run_times": ["melt and quench of 2 cells with the learned potential PET-MAD, 64 runs (166 atoms): 2,062 to 4,913 s each on 4 vCPUs (AMD EPYC, Intel Xeon).", "r²SCAN relaxation, 128 runs (166 atoms): 105 to 1,262 s each on 16 vCPUs (AMD EPYC, Intel Xeon).", "HSE06 single point, 4 runs (166 atoms): 441 to 734 s each on 16 vCPUs (AMD EPYC)."]}